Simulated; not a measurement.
{"formula": "V3MnGa2C2", "space_group": "P3m1", "property": "magnetic moments under pressure", "method": {"name": "r²SCAN, from cells of slightly less and more volume with the shape and atoms relaxed, at 0 K", "program": "dft", "known_error": "In our tests of r²SCAN on three strongly magnetic metals, the net moment's fall with pressure was within 12% of the measured one in two of them, but three times too small in YFe₂, and in 29 crystals whose d ln m/d ln V was 1 or more, another meta-GGA found no magnetic order in half, and typically differed by a factor of two in the rest."}, "notes": ["The remaining notes are on the crystal's structure and ground state.", "r²SCAN can give a metal moments that are too large, or that the real one lacks, and can choose the wrong order."], "caution": "The crystal's structure or ground state is in some doubt; see the notes after the results.", "structure": {"cell": {"a": 2.919, "c": 12.719}, "sites": [["V", "1a", 0, 0, 0], ["V", "1a", 0, 0, 0.3302], ["V", "1b", "1/3", "2/3", 0.5031], ["Mn", "1b", "1/3", "2/3", 0.8297], ["Ga", "1a", 0, 0, 0.6671], ["Ga", "1b", "1/3", "2/3", 0.1649], ["C", "1c", "2/3", "1/3", 0.4167], ["C", "1c", "2/3", "1/3", 0.9146]], "relaxed_in": "r²SCAN", "starting_structure": "a calculated one from the Open Quantum Materials Database"}, "values": {"log_moment_slope_with_log_volume": 0.91, "hydrostatic_bulk_modulus_GPa": 172}, "ground_state": {"method": "r²SCAN", "program": "dft", "energy_above_hull_meV_per_atom": 33, "magnetic_order": "ferromagnetic", "kind_of_order_is_decided_in_this_method": false}, "notes_on_the_results": {"notes": ["With 2% less and more volume (steps of 0.02 in ln V), and the shape and atoms relaxed, in the same magnetic order, the pressure changes by +3.64 and −3.25 GPa, which is a bulk modulus of 172 GPa. Each 1% of volume changes a by 0.35% and c by 0.30%.", "The integral of the spin density's size, which is 0.46 μB per atom, changes by −1.74% when squeezed and by +1.90% when stretched, so d ln m/d ln V is 0.91. The net moment changes by −0.017 and +0.021 μB per formula unit.", "The remaining notes are on the crystal's structure and ground state.", "The magnetic order is undecided, since the lowest states are too close to rank with confidence."]}, "run_times": {"this_property": ["r²SCAN relaxation in a fixed cell, 7 runs (8 atoms, 972 k-points, spin-polarised): from 16 s (3 steps) to 40 s (4 steps) on 16 vCPUs (AMD EPYC), summing to 3.0 min."]}}